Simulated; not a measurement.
{"formula": "CaCu4Ga8", "space_group": "I4/mmm", "property": "relaxed structure and formation energy", "method": {"name": "r²SCAN", "program": "dft", "known_error": "On alloys and other crystals with few anions or none in our tests, it missed measured formation enthalpies by 0.05 eV per atom and volumes by 1.5% on average. Its competing phases and elements may have used any of our builds. Put on one zero, their energies agreed within 0.13 meV per atom in nine of ten, but about one magnetic run in fifty ended in another state."}, "notes": ["A learned potential took the relaxation's first steps, and DFT finished it. No distortion of lower symmetry was looked for, except any that an order of spins or orbitals brings, so the crystal may be unstable against one.", "The hull is built from a list of measured and predicted phases of these elements, in the same method. Most of those were relaxed by a learned potential and then loosely by DFT, which in a few left the potential's cell as it was.", "In our tests the cohesive energies of 22 transition metals missed by 0.4 eV per atom on average, and a compound carries its elements' errors in proportion.", "The states at the Fermi level are averaged over about 0.1 eV.", "A label such as Ga1 counts that element's sites, in the structure's order.", "The formation energy is relative to fcc Ca, fcc Cu and α-Ga.", "Our list of phases has no other structure of this formula, so none was compared."], "structure": {"cell": {"a": 8.777, "c": 5.178}, "sites": [["Ca", "2a", 0, 0, 0], ["Cu", "8f", 0.25, 0.25, 0.25], ["Ga", "8i", 0.3466, 0, 0], ["Ga", "8j", 0.2798, 0.5, 0]], "relaxed_in": "r²SCAN", "before_relaxation": {"source": "a calculated one from the Alexandria database", "space_group": "I4/mmm", "cell": {"a": 8.929, "c": 5.219}, "sites": [["Ca", "2a", 0, 0, 0], ["Cu", "8f", 0.25, 0.25, 0.25], ["Ga", "8i", 0.3471, 0, 0], ["Ga", "8j", 0.2834, 0.5, 0]]}}, "values": {"formation_energy_eV_per_atom": -0.185, "energy_above_hull_meV_per_atom": 51, "cohesive_energy_eV_per_atom": 3.29, "band_gap_eV": 0.0, "states_at_fermi_level_per_eV_per_atom": 0.25, "unenhanced_sommerfeld_coefficient_mJ_per_K2_per_mol_of_atoms": 0.6, "density_g_per_cm3": 7.09, "volume_Å3_per_atom": 15.34, "magnetic_order": "none", "dimensions_of_bonding": 3, "is_polar": false, "nearest_neighbours_Å": {"Cu–Ga": 2.56, "Ca–Ga": 3.04}, "neighbours": {"Ca": "12 Ga (4 at 3.04 and 8 at 3.23 Å) and 8 Cu at 3.36 Å", "Cu": "8 Ga (4 at 2.56 and 4 at 2.68 Å), 2 Cu at 2.59 Å and 2 Ca at 3.36 Å [icosahedron]", "Ga1": "4 Cu at 2.68 Å, 9 Ga (5 at 2.69 to 2.82 and 4 at 3.21 Å) and 1 Ca at 3.04 Å", "Ga2": "4 Cu at 2.56 Å, 6 Ga (2 at 2.73, 2 at 2.80 and 2 at 2.82 Å) and 2 Ca at 3.23 Å [distorted icosahedron]"}, "lowest_mixture_of_other_formulas": [{"formula": "CuGa", "space_group": "C2/m", "share_of_atoms": 0.5, "formation_energy_eV_per_atom": -0.116, "structure_is_from": "our own calculations"}, {"formula": "CaCuGa6", "space_group": "P4/mmm", "share_of_atoms": 0.308, "formation_energy_eV_per_atom": -0.308, "structure_is_from": "Alexandria"}, {"formula": "Ca2CuGa7", "space_group": "P4mm", "share_of_atoms": 0.192, "formation_energy_eV_per_atom": -0.433, "structure_is_by_analogy": true}], "energy_above_that_mixture_meV_per_atom": 51}, "notes_on_the_results": {"notes": ["The relaxed crystal is itself among the listed phases, one built by analogy with a form of CaCu₄Al₈.", "No lower state came from starting with parallel spins."]}, "run_times": {"relaxation_and_ground_state": ["The learned potential PET-MAD, first guess at the structure, which DFT may not use (13 atoms): 11 s on 4 vCPUs (AMD EPYC).", "r²SCAN single point, 5 runs (13 atoms): from 10 s (160 k-points, light settings) to 26 s (500 k-points) on 4 vCPUs (AMD EPYC), summing to 87 s.", "r²SCAN relaxation, 2 runs (13 atoms): 9 s (180 k-points, 5 steps) and 14 s (500 k-points, 4 steps) on 16 vCPUs (AMD EPYC).", "r²SCAN single point with band energies (13 atoms, 256 k-points, bands at 140 k-points): 16 s on 16 vCPUs (AMD EPYC).", "Together these used 17 vCPU-minutes."]}}